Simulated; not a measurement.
{"formula": "MgP2", "space_group": "Pna2_1", "property": "dielectric response", "method": {"name": "r²SCAN perturbation theory, at 0 K", "program": "dft", "known_error": "In our tests against measurements, in r²SCAN, electronic permittivities of main-group and closed-shell compounds were typically 4% too high (65 crystals), and static ones under 20 were 4% off (85, mostly measured at room temperature)."}, "notes": ["The indices and the reflectance, at normal incidence, hold well below the gap and above the vibrations, and the polarisability is by Clausius and Mossotti's relation. A single permittivity is a mean over directions, and the single index and the reflectance follow from the mean electronic permittivity. The principal indices are listed lowest first, and the birefringence is their spread.", "Tensors have x along a and y in the plane of a and b, and a Born tensor is that of the atom at its site's listed position, with a row for each direction of the field. An element's sites are numbered in the structure's order.", "The listed frequencies are harmonic, at Γ and transverse, with each degenerate set given once. Stability away from Γ wasn't calculated.", "The static permittivity is for a cell that keeps its shape, so it leaves out any part from a piezoelectric strain.", "The remaining notes are on the crystal's structure and ground state.", "The gap in r²SCAN is typically 20 to 30% too narrow, by our tests."], "caution": "Some of these results are doubtful; see the notes after them.", "values": {"static_permittivity": 8.49, "electronic_permittivity": 6.79, "ionic_permittivity": 1.7, "refractive_index": 2.61, "principal_refractive_indices": [2.474, 2.553, 2.779], "birefringence": 0.304, "reflectance_below_the_gap": 0.198, "electronic_polarisability_Å3_per_formula_unit": 10.9, "static_permittivity_tensor": [[7.96, 0, 0], [0, 8.62, 0], [0, 0, 8.88]], "electronic_permittivity_tensor": [[6.12, 0, 0], [0, 6.52, 0], [0, 0, 7.72]], "born_charges_e": [{"site": "Mg", "mean": 1.85, "tensor": [[2.02, -0.29, -0.34], [-0.09, 2.07, -0.15], [-0.03, 0.16, 1.46]]}, {"site": "P1", "mean": -0.96, "tensor": [[-0.92, -0.14, 0.46], [-0.05, -1.2, -0.16], [0.38, -0.04, -0.77]]}, {"site": "P2", "mean": -0.89, "tensor": [[-1.1, 0, -0.07], [-0.1, -0.86, -0.59], [-0.12, -0.56, -0.7]]}], "infrared_active_frequencies_cm-1": [81, 128, 148, 154, 155, 158, 173, 187, 277, 285, 295, 301, 303, 322, 345, 346, 358, 373, 414, 438, 444, 461, 463, 465], "permittivity_that_each_adds": [0.03, 0.02, 0.02, 0.03, 0.0, 0.03, 0.0, 0.03, 0.0, 0.5, 0.04, 0.33, 0.31, 0.0, 0.01, 0.2, 0.12, 0.01, 0.0, 0.01, 0.0, 0.0, 0.01, 0.01], "other_optical_frequencies_cm-1": [68, 116, 160, 252, 302, 313, 345, 427, 467], "highest_polar_longitudinal_frequency_cm-1": 466}, "structure": {"cell": {"a": 9.845, "b": 5.373, "c": 5.243}, "sites": [["Mg", "4a", 0.1481, 0.1017, 0], ["P", "4a", 0.0047, 0.7274, 0.1435], ["P", "4a", 0.122, 0.4465, 0.3429]], "relaxed_in": "r²SCAN", "starting_structure": "a calculated one from the Alexandria database"}, "ground_state": {"method": "r²SCAN", "program": "dft", "energy_above_hull_meV_per_atom": 63, "magnetic_order": "none"}, "notes_on_the_results": {"notes": ["The k-mesh may be coarse for the vibrations. It wasn't refined further, since a small error in their forces would change the static permittivity by under 4%.", "Of the 1.70 that the ions add to the mean permittivity, 0.50 comes from the vibration at 285 cm⁻¹ (kinetic energy 69% Mg and 31% P), 0.33 from that at 301 cm⁻¹ (55% Mg and 45% P) and 0.31 from that at 303 cm⁻¹ (71% Mg and 29% P). The polar vibrations' mean frequency, weighted by what each adds and taken over inverse squares, is 289 cm⁻¹. That leaves out those under 154 cm⁻¹, which together add only 0.07.", "The lowest optical vibration's kinetic energy is 91% P, and the highest one's 96% P."]}, "run_times": {"this_property": ["r²SCAN DFPT Γ-point phonons, permittivity and Born charges with their ground state (12 atoms, 75 k-points, further k-points of its own for the field's response): 5 s on one H100 GPU."]}}